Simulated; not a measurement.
{"formula": "Mo2GaC", "space_group": "P6_3/mmc", "property": "surface energy and work function", "of": {"face": "(1 0 -1 0)", "termination": "Ga (out of Mo2Ga), with 2 Mo (out of Mo2Ga) at 0.88 Å and 2 C at 1.76 Å beneath it as cut"}, "method": {"name": "r²SCAN on a slab", "program": "dft", "known_error": "In our r²SCAN tests, work functions were 0.2 eV too low on average and up to 0.7 (37 faces of 16 crystals), and five elements' mean surface energies within 21% of measurement; compounds' are untested."}, "notes": ["The surface stress is rough: in our test on one face of a metal, it went from 0.8 to 1.9 N/m with the mesh and the thickness.", "The cut isn't flat, but goes round some atoms.", "The cut breaks 30.0 Mo–Mo (2.92 to 3.06 Å), 10.0 Ga–Ga (3.06 Å), 10.0 Mo–C (2.11 Å) and 10.0 Mo–Ga (2.75 Å) bonds per nm², for the two new faces together.", "The slab is bare and stoichiometric. A learned potential (PET-OMat) chose its cut and starting positions, from which r²SCAN relaxed it. A reconstruction may have been missed, and no other thickness was tried."], "structure": {"cell": {"a": 3.056, "c": 13.089}, "sites": [["Mo", "4f", "1/3", "2/3", 0.5889], ["Ga", "2c", "1/3", "2/3", 0.25], ["C", "2a", 0, 0, 0]], "relaxed_in": "r²SCAN", "starting_structure": "a calculated one from the Materials Project", "slab": {"atoms": 32, "thickness_A": 10.6, "surface_cell": {"a": 3.06, "b": 13.09, "gamma": 90.0}}}, "values": {"surface_energy_J_per_m2": 1.69, "work_function_eV": 4.2, "tensile_surface_stress_averaged_over_directions_N_per_m": 2.7, "outer_atoms_move_out_from_slab_middle_A": {"Ga": -0.17}}, "ground_state": {"method": "r²SCAN", "program": "dft", "energy_above_hull_meV_per_atom": 46, "magnetic_order": "none"}, "run_times": {"this_property": ["The learned potential PET-OMat, first guess at the structure, which DFT may not use (8 atoms): 12 s on 4 vCPUs (AMD EPYC).", "The learned potential PET-OMat, screening and relaxations of candidate slabs, 3 runs (at most 112 atoms): from 17 s (1 face) to 2.9 min (13 faces) on 16 vCPUs (Intel Xeon), summing to 4.0 min.", "r²SCAN relaxation in a fixed cell, 2 runs (32 atoms, 36 k-points, cell with vacuum, 5 steps): 3.5 to 5.2 min each on 16 vCPUs.", "r²SCAN relaxation in a fixed cell (8 atoms, 144 k-points, cell with vacuum, 4 steps): 19 s on 4 vCPUs (AMD EPYC).", "r²SCAN single point, 2 runs (32 atoms, 90 k-points, cell with vacuum): 48 to 93 s each on 16 vCPUs (AMD EPYC).", "r²SCAN single point, 4 runs (8 atoms): from 15 s (1,620 k-points) to 3.1 min (2,250 k-points) on 4 vCPUs (AMD EPYC), summing to 5.0 min.", "Together these used 4.4 vCPU-hours.", "These runs were for 3 cuts of its faces together."]}}